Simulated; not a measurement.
{"formula": "Y3Fe", "space_group": "Pnma", "property": "altermagnetism and spin splitting", "method": {"name": "r²SCAN", "program": "dft", "known_error": "Its classing of a given order agreed with a second analysis for all 137 antiferromagnets in our tests, so it is as sure as the calculated order and structure."}, "notes": ["The remaining notes are on the crystal's structure and ground state.", "r²SCAN puts the magnetic metals Cr, Fe and Co too low in energy beside many of their compounds, so one that has been made can seem unstable, most of all where that element is among its competing phases.", "r²SCAN can give a metal moments that are too large, or that the real one lacks, and can choose the wrong order."], "values": {"is_altermagnet": false, "largest_spin_moment_within_a_sphere_μB": 2.44, "best_other_order_less_best_altermagnet_meV_per_magnetic_atom": -32}, "structure": {"cell": {"a": 7.265, "b": 9.333, "c": 6.455}, "sites": [["Y", "4c", 0.0437, 0.25, 0.1281], ["Y", "8d", 0.1781, 0.0625, 0.6704], ["Fe", "4c", 0.389, 0.25, 0.9631]], "relaxed_in": "r²SCAN", "starting_structure": "a calculated one from the Alexandria database"}, "ground_state": {"method": "r²SCAN", "program": "dft", "energy_above_hull_meV_per_atom": 132, "magnetic_order": "antiferromagnetic"}, "notes_on_the_results": {"notes": ["In the calculated order, spins are opposed in all of the Fe–Fe pairs at 4.56 Å and in all at 4.96 Å. The real crystal's pattern can be another.", "It isn't an altermagnet, since an inversion takes one spin's atoms to the other's, which makes the two spins' bands the same at every k-point. Of the orders that were searched, the best altermagnet lies 32 meV per Fe higher. That compares the best order of each sort on the structure and k-points of the search's rougher runs, and so leaves out what each gains by relaxing."]}}